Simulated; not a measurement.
{"formula": "DyPdPb", "space_group": "P-62m", "property": "electric field gradients and quadrupole couplings", "method": {"name": "r²SCAN", "program": "our DFT code", "known_error": "In our tests on 74 crystals, 83 quadrupole couplings of various elements lay typically 10% from the measured ones, and within 25% four times in five, though small ones can be far off."}, "notes": ["The gradients are for atoms at rest. Vzz is the tensor's principal value of largest size. A coupling is the size of eQVzz/h, for the isotope's tabulated quadrupole moment Q (Stone, IAEA, INDC(NDS)-0833, 2021). A site's number counts its element's sites in the structure's order.", "Spin–orbit coupling is left out, which can move the gradients at and beside Pb. In our tests it moved some heavy elements' by next to nothing, and Bi's in Bi₂Se₃ by over half.", "We haven't compared a gradient at Pb with measurement, so the known error doesn't cover it.", "In our tests on five metals of lanthanides with 4f in the core, each relaxed in both codes, our DFT code's and VASP's gradients at atoms other than the lanthanide and Pt differed by up to a quarter, and small ones and their asymmetries by more.", "Any hyperfine field from the 4f moments of Dy is left out.", "The remaining notes are on the crystal's structure and ground state.", "Dy is calculated as trivalent, with its 4f electrons held in the core, so their moment and levels are left out. Its PAW file is pslibrary's, regenerated with an added f projector that was set by agreement with VASP.", "The ground state's values with spin–orbit coupling are our DFT code's without it, plus the changes that VASP finds in r²SCAN, since our DFT code can't add it with our PAW files that hold 4f electrons in the core."], "caution": "Some of these results are doubtful; see the notes after them.", "structure": {"cell": {"a": 7.801, "c": 3.833}, "sites": [["Dy", "3f", 0.3982, 0, 0], ["Pd", "1a", 0, 0, 0], ["Pd", "2d", "1/3", "2/3", 0.5], ["Pb", "3g", 0.7314, 0, 0.5]], "relaxed_in": "r²SCAN", "starting_structure": "a calculated one from the Materials Project"}, "values": {"sites": {"Dy": {"Vzz_1e21_V_per_m2": null}, "Pd1": {"Vzz_1e21_V_per_m2": 4.73, "asymmetry": 0.0, "Vzz_axis": "along c", "isotope": "105Pd", "quadrupole_coupling_size_MHz": 75.5, "highest_NQR_line_MHz": 22.7}, "Pd2": {"Vzz_1e21_V_per_m2": 7.76, "asymmetry": 0.0, "Vzz_axis": "along c", "isotope": "105Pd", "quadrupole_coupling_size_MHz": 124, "highest_NQR_line_MHz": 37.2}, "Pb": {"Vzz_1e21_V_per_m2": -20.6, "asymmetry": 0.25}}}, "ground_state": {"method": "r²SCAN", "program": "our DFT code", "energy_above_hull_meV_per_atom": 0, "magnetic_order_without_4f_moments": "none"}, "notes_on_the_results": {"notes": ["In 10²¹ V/m², Vzz comes out as −5.01 (asymmetry 0.32) at Dy. That isn't given as a value, since the 4f electrons are frozen as a round shell, which leaves out their own gradient.", "At Pd1, a coarser mesh of k-points changes the gradient by 7%.", "By Löwdin's projections, Pd1's d orbitals hold 9.30 electrons, and dxy + dx²−y² − (dxz + dyz)/2 − dz² is +0.02, with z along the axis of Vzz; Pd2's d orbitals hold 9.32 electrons, and dxy + dx²−y² − (dxz + dyz)/2 − dz² is −0.02, with z along the axis of Vzz. These counts move charge from anions to cations, so they compare only between sites with like neighbours, and to about 0.03 electron. A positive imbalance makes Vzz more positive, but uneven p orbitals, which aren't counted, often outweigh it.", "The gradient at Pd1 and Pd2 is what is left of large parts that cancel. In our repeats of gradients over 0.3 × 10²¹ V/m² that passed our other checks, our DFT code's and VASP's sizes differed by over a quarter at 3 of 36 sites of Pd and 12 of 55 of Pt.", "At Pb, a coarser mesh of k-points may change the gradient by up to a quarter, or by 0.04 × 10²¹ V/m² where it is small.", "The remaining notes are on the crystal's structure and ground state.", "Learned potentials relaxed some other structures of this formula and put them higher, and DFT didn't calculate them, so one may still be lower."]}, "run_times": {"this_property": ["Our DFT code, r²SCAN single point with electric field gradients (9 atoms, 2,541 k-points): 25 s on 16 vCPUs (AMD EPYC).", "Our DFT code, r²SCAN single point with electric field gradients (9 atoms, 1,088 k-points): 66 s on 4 vCPUs (AMD EPYC).", "Our DFT code, r²SCAN single point (9 atoms, 637 k-points): 44 s on 4 vCPUs (AMD EPYC).", "Together these used 14 vCPU-minutes."]}}